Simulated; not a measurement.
{"subject": "Diffusion of one Fe adatom on bare TiC(100)", "series": ["Adatoms on bare TiC(100), in which the adatom changes", "Fe adatoms on bare faces of compounds and semiconductors, in which the substrate changes"], "substrate": "The cell has Ti₃₆C₃₆ and one adatom, in 9.17 × 9.17 Å at 90°, and is 22.0 Å high. The slab was cut from the bulk crystal, with 4 atomic layers. The lowest 2 are held at the bulk's places. Its lattice constants are r²SCAN+rVV10's. The clean slab was relaxed in each semilocal method, also from one random shake, which found nothing lower by over 0.02 eV.", "method": {"r²SCAN+rVV10": "Plane-wave PAW in the DFT code, with a cutoff of 510 eV (the middle of a smooth one), 4 × 4 k-points shifted off Γ, Gaussian smearing of 0.15 eV extrapolated to zero, and a dipole correction. Spin is collinear, with a free moment. Each site and saddle is converged to 0.03 eV/Å on DFT's own forces, and each saddle's DFT curvature along its path is negative or nearly zero, unless a doubt says otherwise. Forces had an SCF tolerance of 1e-6 eV an atom, which is looser than the default. Each energy had the default, and the program's search for lower electronic states.", "rev-vdW-DF2": "Converged in the same way in the same cell, with a cutoff of 420 eV. Its points began at r²SCAN+rVV10's, and it had no search of its own for other sites or paths.", "RPBE": "Converged in the same way in the same cell, with a cutoff of 420 eV. Its points began at r²SCAN+rVV10's, and it had no search of its own for other sites or paths.", "search": "The learned potential PET-OMat-S v1.0.0, corrected to this case's 16 r²SCAN+rVV10 points, proposed the structures. From 6 unlike places it found 2 sites and traced 2 paths between sites. Exchange with the surface's atoms isn't covered. Every energy here is DFT's, but which sites a saddle joins, and the stability of each point in other directions, rest on that corrected potential.", "left_out": "The energies have no zero-point or thermal part, and no spin–orbit coupling. The cell is neutral, and the surface has no defects but those named."}, "known_errors": ["Against 87 measured barriers on flat faces, mostly of metals, r²SCAN+rVV10's median error is 26% (0.08 eV), more often too high than too low, which misses our mark of 20%. Between cases that share an adatom or a substrate and differ by over 0.1 eV, it has the right order in 169 of 186 pairs, with a mean error of 47% of the mean difference. The measurements have errors too, and those of different laboratories sometimes differ severalfold. Only 9 of them aren't on metals (Ge(001), Si(001), TiO2(110), graphene), and there the median error is 31% (0.09 eV), or 26% in PBEsol.", "Against 26 measured adsorption energies of metal atoms, nearly all on metals, r²SCAN+rVV10's median error is 26% (0.53 eV; always guessing the measured median gives 15%), and it binds too strongly in 21. That misses our mark of 10%.", "A harder search from other starts, begun on another potential, was made for 19 random cases of this sort (4 slower ones, on the less symmetric faces above all, had not ended, and may do worse). It changed 1 of 18 barriers by over 0.03 eV (+0.12 eV), and 3 more had a value in only one of the searches. Rearranged structures are only met by chance, and it met one over 0.1 eV below the usual search's lowest in 4 of those cases. In one its lowest site was 0.1 eV (3%) lower.", "Thicker or wider slabs of this sort weren't tried with an adatom."], "meanings": "An adsorption energy is from the clean slab and the free atom, and is negative where the atom binds. A barrier for hopping is the highest saddle on the lowest route that was found from the adatom's lowest site to a copy of it, less that site's energy. A structure counts as rearranged, and not as a site, if an atom of the slab has left its place, or if the adatom lies over 2 Å below where it would touch the slab from above (by covalent radii).", "energies_eV": {"barrier for hopping, in the easiest direction": {"r²SCAN+rVV10": 0.19, "rev-vdW-DF2": 0.284, "RPBE": 0.25}, "adsorption energy": {"r²SCAN+rVV10": -3.02, "rev-vdW-DF2": -3.31, "RPBE": -2.596}}, "agreement_between_methods": ["The barrier for hopping spans 0.094 eV among these 3 methods, or 39% of their mean size.", "The adsorption energy spans 0.714 eV among these 3 methods, or 24% of their mean size.", "They agree on the sign of each energy that more than one of them gives."], "rates_per_second": {"about": "At 25, 100, 250 and 400 °C, for crossing one copy of that saddle from the site that its barrier counts from, by transition-state theory with no tunnelling or recrossing. Every method takes r²SCAN+rVV10's prefactors, which treat the adatom alone, on a held slab, as a quantum harmonic oscillator. The prefactors haven't been checked against measurements, and an error of 0.1 eV in a barrier changes a rate 49-fold at 25 °C and 5.6-fold at 400 °C.", "hopping, in the easiest direction": {"prefactor": "5.3e12, 5.3e12, 5.2e12, 5.2e12 (from vibrations of 4.1, 5.6 and 7.1 THz at the site, and 3.9 and 8.1 THz across the saddle)", "r²SCAN+rVV10": "3.3e9, 1.4e10, 7.7e10, 2.0e11", "rev-vdW-DF2": "8.4e7, 7.7e8, 9.6e9, 3.9e10", "RPBE": "3.1e8, 2.2e9, 2.0e10, 7.0e10", "fastest_over_slowest": "39, 19, 8, 5.1"}}, "routes_in_r²SCAN+rVV10": {"barrier for hopping, in the easiest direction": "Routes of this height span the whole plane. On the corrected potential one of them has 2 moves, of 1.5 and 1.5 Å, and advances by (0.0, -3.1) Å."}, "sites_and_saddles_in_r²SCAN+rVV10": {"lowest site": {"nearest_neighbours_A": "2 C at 2.00, 2 Ti at 2.37", "height_over_the_clean_slab's_outermost_atom_A": 1.54, "most_displaced_atom_of_the_slab": "C, by 0.20 Å", "adatom's_Bader_charge_e": 0.46, "adatom's_Hirshfeld_moment_muB": 2.72, "cell's_moment_muB": 2.76, "change_in_the_work_function_eV": -0.65, "atoms_around_the_adatom_A": "Fe 0.00 0.00 0.00; C 1.49 0.00 -1.34; C -1.49 0.00 -1.34; Ti 0.00 -1.65 -1.70; Ti 0.00 1.65 -1.70; C 1.53 -3.08 -1.56; C -1.53 -3.08 -1.56; C 1.53 3.08 -1.56; C -1.53 3.08 -1.56; Ti 3.06 -1.54 -1.62; Ti 3.06 1.54 -1.62; Ti -3.06 -1.54 -1.62; Ti -3.06 1.54 -1.62; C 0.00 -1.52 -3.74; C 0.00 1.52 -3.74; Ti 1.52 0.00 -3.75; Ti -1.52 0.00 -3.75"}, "saddle of the hop": {"energy_over_the_lowest_site_eV": 0.19, "nearest_neighbours_A": "1 C at 1.84, 1 Ti at 2.52, 1 Ti at 2.53", "height_over_the_clean_slab's_outermost_atom_A": 1.7, "most_displaced_atom_of_the_slab": "C, by 0.09 Å", "adatom's_Bader_charge_e": 0.36, "adatom's_Hirshfeld_moment_muB": 2.85, "cell's_moment_muB": 2.86, "change_in_the_work_function_eV": -0.82, "adatom's_rough_share_of_the_motion_along_the_path": 0.89, "atoms_around_the_adatom_A": "Fe 0.00 0.00 0.00; C -0.89 -0.01 -1.61; Ti 0.71 1.60 -1.82; Ti 0.71 -1.61 -1.82; C 2.18 -0.01 -1.61; Ti -2.40 1.55 -1.79; Ti -2.40 -1.56 -1.79; C -0.85 3.07 -1.70; C -0.85 -3.08 -1.70; Ti -0.86 -0.01 -3.91; C 2.20 3.06 -1.70; C 2.21 -3.08 -1.70"}, "other site 1": {"energy_over_the_lowest_site_eV": 0.081, "nearest_neighbours_A": "1 C at 1.77, 4 Ti at 2.90", "height_over_the_clean_slab's_outermost_atom_A": 1.78, "most_displaced_atom_of_the_slab": "Ti, by 0.05 Å", "adatom's_Bader_charge_e": 0.26, "adatom's_Hirshfeld_moment_muB": 2.8, "cell's_moment_muB": 2.79, "change_in_the_work_function_eV": -0.87, "atoms_around_the_adatom_A": "Fe 0.00 0.00 0.00; C 0.00 0.00 -1.77; Ti 1.56 1.56 -1.88; Ti -1.56 1.56 -1.88; Ti 1.56 -1.56 -1.88; Ti -1.56 -1.56 -1.88; C 0.00 3.07 -1.77; C 3.07 0.00 -1.77; C -3.07 0.00 -1.77; C 0.00 -3.07 -1.77; Ti 0.00 0.00 -4.00"}}, "clean_surface": {"work_function_eV": {"r²SCAN+rVV10": 4.51, "rev-vdW-DF2": 4.66, "RPBE": 4.27}, "top_layer's_d_band_centre_from_the_Fermi_level_eV": {"r²SCAN+rVV10": {"Ti": 1.91}}}, "free_atom": {"moment_muB": {"r²SCAN+rVV10": 4.0, "rev-vdW-DF2": 4.0, "RPBE": 4.0}}, "run_times": ["r²SCAN+rVV10 relaxation of a clean slab (72 atoms): 227 s on 16 vCPUs (AMD EPYC).", "search for sites and paths on the learned potential PET-OMat-S v1.0.0 (73 atoms): 56 s on 8 vCPUs (Intel Xeon).", "r²SCAN+rVV10 single points that steer the search in the DFT code, 3 runs (73 atoms): 13 to 16 s each on one H100.", "search for sites and paths on the learned potential PET-OMat-S v1.0.0, corrected to the DFT points so far, 2 runs (73 atoms): 91 to 219 s each on 8 vCPUs (AMD EPYC, Intel Xeon).", "r²SCAN+rVV10 points that settle a minimum, and its search for lower states, in the DFT code, 2 runs (73 atoms): 37 to 38 s each on one H100.", "r²SCAN+rVV10 points that settle a saddle, and its search for lower states, in the DFT code (73 atoms): 76 s on one H100.", "r²SCAN+rVV10 single point of a clean slab, with the search for lower states, in the DFT code (72 atoms): 407 s on 16 vCPUs (Intel Xeon).", "r²SCAN+rVV10 states of a free atom in the DFT code (1 atoms): 74 s on 8 vCPUs (AMD EPYC).", "r²SCAN+rVV10 single points for the adatom's vibrations in the DFT code, 2 runs (73 atoms): 41 to 51 s each on one H100.", "rev-vdW-DF2 relaxation of a clean slab, 2 runs (72 atoms): 14 to 147 s each on 16 vCPUs (AMD EPYC).", "rev-vdW-DF2 single point of a clean slab, with the search for lower states, in the DFT code (72 atoms): 226 s on 16 vCPUs (Intel Xeon).", "rev-vdW-DF2 states of a free atom in the DFT code (1 atoms): 234 s on 8 vCPUs (AMD EPYC).", "rev-vdW-DF2 points that settle a minimum, and its search for lower states, in the DFT code, 2 runs (73 atoms): 30 to 34 s each on one H100.", "rev-vdW-DF2 points that settle a saddle, and its search for lower states, in the DFT code (73 atoms): 42 s on one H100.", "RPBE relaxation of a clean slab, 2 runs (72 atoms): 15 to 129 s each on 16 vCPUs (AMD EPYC).", "RPBE single point of a clean slab, with the search for lower states, in the DFT code (72 atoms): 181 s on 16 vCPUs (Intel Xeon).", "RPBE states of a free atom in the DFT code (1 atoms): 76 s on 8 vCPUs (AMD EPYC).", "RPBE points that settle a minimum, and its search for lower states, in the DFT code, 2 runs (73 atoms): 26 to 46 s each on one H100.", "RPBE points that settle a saddle, and its search for lower states, in the DFT code (73 atoms): 73 s on one H100."]}